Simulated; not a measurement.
{"formula": "PtHBr", "space_group": "Ama2", "property": "orbital make-up of the electronic states", "method": {"name": "r²SCAN+rVV10, with Löwdin's projections of the states", "program": "our DFT code", "known_error": "In our tests on 61 crystals, our DFT code and VASP agreed within 0.05 eV on a centre and 1 point on a share nine times in ten, but another choice of orbitals often changes a share by 10 to 60% of itself, and typically moves a centre by 0.1 eV, or by 0.3 for an early metal's d and 0.7 for a metal's p."}, "notes": ["Our DFT code projects the states on free atoms' orbitals, made orthogonal by Löwdin's method, and our own script averages over energy, so counts and shares are approximate.", "A shell's centre is the mean energy of the middle 80% of its filled states, over all its element's atoms, and its marks are the means around their 10% and 90% points. Its count includes its share of the bonds, so a formally empty shell has one too.", "Energies are from the valence-band top, and states are counted down to −12 eV, or −17 for Br 4p. A shell may have gaps between its marks, so its centre is a mean and needn't be a level. Weight in a distant band can pull a mark far out, and the centre too.", "The shares of the highest filled and the lowest empty state are means over any states that are degenerate with them. Those within 0.3 eV can differ, since a flatter band nearby can outweigh that state.", "The rest of the states lies in shells that aren't named, such as most elements' outer s, or in no orbital, as between the atoms. Most metals' empty p shells aren't projected on, so their neighbours' counts and shares take in part of that weight.", "These states are calculated without spin–orbit coupling, which would split Br 4p and Pt 5d.", "The remaining notes are on the crystal's structure and ground state.", "In our tests on compounds of Rh, Ir, Pd, Pt or Au with oxygen or a halogen, the gap in r²SCAN+rVV10 was typically 30 to 50% narrower than HSE06's, which may itself be too wide.", "With spin–orbit coupling a gap in r²SCAN+rVV10 is usually too narrow, so it needn't be nearer the real one than the gap without."], "structure": {"cell": {"a": 3.734, "b": 15.245, "c": 3.753}, "sites": [["Pt", "4b", 0.25, 0.0613, 0], ["H", "4a", 0, 0, 0.2782], ["Br", "4b", 0.25, 0.3359, 0.3563]], "relaxed_in": "r²SCAN+rVV10", "starting_structure": "a calculated one from the Open Quantum Materials Database"}, "values": {"filled_shells": {"Pt 5d": {"electrons_per_atom": 8.8, "centre_eV": -2.25, "lower_mark_eV": -5.6, "upper_mark_eV": -0.4}, "H 1s": {"electrons_per_atom": 1.0, "centre_eV": -6.32, "lower_mark_eV": -8.1, "upper_mark_eV": -2.1}, "Br 4p": {"electrons_per_atom": 5.3, "centre_eV": -2.85, "lower_mark_eV": -4.8, "upper_mark_eV": -0.5}}, "shares_within_0.3_eV_of_the_valence_band_top_percent": {"Pt 5d": 62, "Br 4p": 35, "the rest": 2}, "shares_within_0.3_eV_of_the_conduction_band_bottom_percent": {"Pt 5d": 55, "Br 4p": 31, "H 1s": 7, "the rest": 7}, "shares_of_the_highest_filled_state_percent": {"Pt 5d": 64, "Br 4p": 30, "the rest": 5}, "shares_of_the_lowest_empty_state_percent": {"Pt 5d": 45, "H 1s": 23, "Br 4p": 16, "the rest": 17}}, "ground_state": {"method": "r²SCAN+rVV10", "program": "our DFT code", "energy_above_hull_meV_per_atom": 25, "magnetic_order": "none"}, "run_times": {"this_property": ["Our DFT code, r²SCAN+rVV10 single point with density of states (6 atoms, 7×7×7 k-mesh, 15×15×15 k-mesh for the density of states): 28 s on 16 vCPUs (Intel Xeon)."]}}